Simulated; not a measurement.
{"material": "amorphous La₂Ti₂O₇ on InGaAs₂", "family": "amorphous insulators on silicon, germanium and other cubic channels", "design": {"channel": "InGaAs2", "host": "Ti", "guest": "La", "share": 0.5, "nitrogen": 0}, "what": "one periodic stack of amorphous La₂Ti₂O₇ and InGaAs₂(001), with two interfaces", "formula": "Ga24In24La24Ti24As40O96", "method": "A stack is periodic, with two abrupt interfaces on InGaAs₂(001), and has no native oxide, interlayer, hydrogen or fixed charge. Both of the channel's faces end in Ga and In. The insulator has just enough extra anions to take the electrons of the faces' cut bonds. The channel is an unstrained, ordered cell of eight atoms, and not a random alloy. The insulator was melted and quenched between the faces by the learned potential PET-MAD, with every mass set to 25 u, under restraints that keep the channel whole, its back bonds free of anions, the anions apart and the film unpolarised. Then r²SCAN relaxed it for up to about eight steps at one k-point, with the channel's inner planes held, and lined up the two sides by the potentials at their atoms. The insulator's edges are medians over 6 cells of the glass alone, which PET-MAD quenched and r²SCAN relaxed. They are from PBE0 with 1/ε∞ of exact exchange, in one snapshot of PET-MAD's zero-point and 300 K vibrations. The channel's edges are HSE06's at r²SCAN's lattice, with the valence edge raised as spin–orbit coupling raises r²SCAN's. The code is our DFT code, but for the channel's lattice and spin–orbit shift and the glass's ε∞, which are VASP's.", "check_against_measurements": {"summary": "This method failed its check, against internal photoemission from one group on 12 channels and photoemission from seven groups on silicon. Between channels, a change in the insulator's conduction edge over the channel's valence edge was 0.68 eV off (root mean square), where 0.5 was allowed and predicting no change gives 0.70. A change of insulator was 0.69 eV off for electrons, against 0.64, and 0.87 for holes, against 0.92. Without silica, both were about twice as far off as predicting no change. Against internal photoemission, the conduction edges of insulators other than silica lay 0.5 eV too low on silicon, on average, and 0.5 eV too high on germanium. Barriers for holes were 0.7 eV too high on average, and Al₂O₃'s and HfO₂'s on silicon 0.9 to 2.3 eV too high. Nine of the alloy channels weren't compared, SiGe among them. The channel's gap, which the barrier for electrons subtracts, is unchecked, as are the density, the permittivity and the bonds.", "properties": {}}, "caveats": ["The potential feels no long-range field, and it sets where the ions near the interface end up, and so the interface's dipole. Melting eight pairs again in r²SCAN moved their mean barriers by up to 0.7 eV, and the standard errors leave that out.", "A stack has a gap if r²SCAN gives it over 0.3 eV at its one k-point. The others are averaged in, and the mean is unsound if they are the majority.", "By our own rule, a cell is partly crystallised if its cations' strongest Bragg peak is over half a perfect crystal's. Glassy ones have 0.15 to 0.4 of it, and some lie between.", "The hybrid's gaps of these glasses can miss those of real films by about 2 eV either way. Silica's is 9.9 eV against a measured 8.9 (Afanas'ev and Stesmans, 2000)."], "this_stack": {"electron_barrier_ev": 2.106, "hole_barrier_ev": 2.458, "r2scan_gap_at_one_k_point_ev": 1.416}, "mean_of_all_stacks": {"electron_barrier_ev": 2.13, "hole_barrier_ev": 2.436, "percent_with_a_gap": 100.0}, "partly_crystallised": false, "strongest_bragg_peak_of_the_cations": 0.306, "mean_atom_of_the_channel_faces": {"bonds_to_insulator_anions": 2.25, "bonds_to_insulator_cations": 0.125, "bonds_along_the_face": 0.0, "share_with_under_four_bonds": 0.0}, "largest_force_left_ev_angstrom": 0.195, "quench_ps": 14.1, "structure_from_learned_potential": {"lattice_angstrom": [[11.782, 0.0, 0.0], [0.0, 11.782, 0.0], [0.0, 0.0, 32.248]], "sites_fractional": [["Ga", 0.9545, 0.9755, 0.4529], ["In", 0.2883, 0.3091, 0.461], ["Ga", 0.9777, 0.5203, 0.4661], ["In", 0.2984, 0.7796, 0.4505], ["Ga", 0.4946, 0.0044, 0.4506], ["In", 0.7151, 0.2107, 0.4633], ["Ga", 0.5125, 0.4848, 0.4466], ["In", 0.7252, 0.7514, 0.4743], ["As", 0.1093, 0.39, 0.4202], ["As", 0.3776, 0.1433, 0.4117], ["As", 0.1154, 0.8746, 0.415], ["As", 0.4002, 0.6276, 0.4062], ["As", 0.6261, 0.3561, 0.4071], ["As", 0.8739, 0.1285, 0.4124], ["As", 0.616, 0.8692, 0.4131], ["As", 0.8701, 0.6408, 0.4175], ["Ga", 0.0036, 0.2563, 0.3685], ["In", 0.2485, 0.0046, 0.3665], ["Ga", 0.9973, 0.7482, 0.3677], ["In", 0.246, 0.5012, 0.3672], ["Ga", 0.4977, 0.248, 0.3629], ["In", 0.7461, 0.996, 0.3656], ["Ga", 0.5076, 0.7555, 0.3628], ["In", 0.756, 0.5042, 0.367], ["As", 0.1151, 0.125, 0.3197], ["As", 0.385, 0.375, 0.3197], ["As", 0.1151, 0.625, 0.3197], ["As", 0.385, 0.875, 0.3197], ["As", 0.6151, 0.125, 0.3197], ["As", 0.885, 0.375, 0.3197], ["As", 0.6151, 0.625, 0.3197], ["As", 0.885, 0.875, 0.3197], ["Ga", 0.0, 0.0, 0.274], ["In", 0.25, 0.25, 0.274], ["Ga", 0.0, 0.5, 0.274], ["In", 0.25, 0.75, 0.274], ["Ga", 0.5, 0.0, 0.274], ["In", 0.75, 0.25, 0.274], ["Ga", 0.5, 0.5, 0.274], ["In", 0.75, 0.75, 0.274], ["As", 0.1151, 0.375, 0.2283], ["As", 0.385, 0.125, 0.2283], ["As", 0.1151, 0.875, 0.2283], ["As", 0.385, 0.625, 0.2283], ["As", 0.6151, 0.375, 0.2283], ["As", 0.885, 0.125, 0.2283], ["As", 0.6151, 0.875, 0.2283], ["As", 0.885, 0.625, 0.2283], ["Ga", 0.0, 0.25, 0.1827], ["In", 0.25, 0.0, 0.1827], ["Ga", 0.0, 0.75, 0.1827], ["In", 0.25, 0.5, 0.1827], ["Ga", 0.5, 0.25, 0.1827], ["In", 0.75, 0.0, 0.1827], ["Ga", 0.5, 0.75, 0.1827], ["In", 0.75, 0.5, 0.1827], ["As", 0.1151, 0.125, 0.137], ["As", 0.385, 0.375, 0.137], ["As", 0.1151, 0.625, 0.137], ["As", 0.385, 0.875, 0.137], ["As", 0.6151, 0.125, 0.137], ["As", 0.885, 0.375, 0.137], ["As", 0.6151, 0.625, 0.137], ["As", 0.885, 0.875, 0.137], ["Ga", 0.0031, 1.0, 0.0885], ["In", 0.2463, 0.2477, 0.0892], ["Ga", 0.0034, 0.4972, 0.0929], ["In", 0.2513, 0.7484, 0.0907], ["Ga", 0.5102, 0.9933, 0.0925], ["In", 0.7553, 0.2426, 0.091], ["Ga", 0.5027, 0.4961, 0.095], ["In", 0.7532, 0.7506, 0.0906], ["As", 0.1133, 0.383, 0.0438], ["As", 0.3883, 0.1065, 0.0472], ["As", 0.1236, 0.8683, 0.0383], ["As", 0.3977, 0.6211, 0.0505], ["As", 0.6122, 0.3708, 0.0497], ["As", 0.8845, 0.1235, 0.0395], ["As", 0.6258, 0.877, 0.0424], ["As", 0.8939, 0.6215, 0.046], ["Ga", 0.9568, 0.2982, 0.002], ["In", 0.3087, 0.9456, 0.9983], ["Ga", 0.0464, 0.6973, 1.0], ["In", 0.2782, 0.4962, 0.0018], ["Ga", 0.4817, 0.2548, 0.0079], ["In", 0.7762, 0.9715, 0.9903], ["Ga", 0.5177, 0.7314, 0.0021], ["In", 0.7328, 0.5122, 0.0069], ["O", 0.0878, 0.5172, 0.7928], ["La", 0.2156, 0.2633, 0.5824], ["Ti", 0.4817, 0.6218, 0.7921], ["Ti", 0.5496, 0.8243, 0.5646], ["O", 0.4697, 0.7245, 0.8891], ["O", 0.6304, 0.729, 0.6013], ["O", 0.1417, 0.2369, 0.7996], ["La", 0.8542, 0.0174, 0.7478], ["La", 0.0803, 0.0895, 0.9413], ["O", 0.6679, 0.3361, 0.727], ["O", 0.1597, 0.2045, 0.6582], ["O", 0.2724, 0.052, 0.9475], ["O", 0.9283, 0.9178, 0.807], ["O", 0.8334, 0.5301, 0.8896], ["La", 0.9973, 0.4749, 0.9225], ["Ti", 0.286, 0.1628, 0.797], ["La", 0.6111, 0.1503, 0.5542], ["O", 0.2246, 0.3469, 0.7254], ["O", 0.9139, 0.188, 0.7943], ["La", 0.2392, 0.871, 0.6063], ["O", 0.4169, 0.2355, 0.7928], ["O", 0.2558, 0.5638, 0.5698], ["Ti", 0.193, 0.954, 0.8549], ["O", 0.0994, 0.5804, 0.6778], ["O", 0.326, 0.88, 0.8681], ["O", 0.551, 0.5557, 0.8352], ["O", 0.8311, 0.2651, 0.6348], ["O", 0.8569, 0.846, 0.8852], ["Ti", 0.6509, 0.778, 0.7337], ["Ti", 0.0235, 0.7968, 0.7982], ["O", 0.3751, 0.5311, 0.9392], ["Ti", 0.7212, 0.2481, 0.6746], ["O", 0.3761, 0.9255, 0.4776], ["La", 0.596, 0.518, 0.7033], ["O", 0.7255, 0.362, 0.8136], ["Ti", 0.7217, 0.4599, 0.5128], ["La", 0.4198, 0.1102, 0.9027], ["O", 0.1451, 0.8247, 0.5389], ["O", 0.5122, 0.0002, 0.8159], ["O", 0.3914, 0.3152, 0.8889], ["O", 0.76, 0.746, 0.698], ["O", 0.3424, 0.8843, 0.6694], ["O", 0.9765, 0.3432, 0.8608], ["O", 0.5389, 0.2343, 0.954], ["La", 0.233, 0.5489, 0.7349], ["O", 0.6796, 0.1385, 0.7765], ["O", 0.1624, 0.6131, 0.9758], ["Ti", 0.1751, 0.5801, 0.8324], ["O", 0.8657, 0.4374, 0.4938], ["O", 0.8621, 0.9599, 0.6778], ["O", 0.0416, 0.0721, 0.7224], ["Ti", 0.4448, 0.3931, 0.9319], ["Ti", 0.4878, 0.8422, 0.8533], ["La", 0.9972, 0.0711, 0.6471], ["La", 0.7149, 0.2633, 0.9226], ["O", 0.0942, 0.8971, 0.656], ["O", 0.8365, 0.3833, 0.9756], ["Ti", 0.1639, 0.6601, 0.5382], ["O", 0.9431, 0.9433, 0.9607], ["O", 0.1178, 0.723, 0.837], ["La", 0.5072, 0.0822, 0.7334], ["O", 0.2794, 0.0908, 0.8482], ["Ti", 0.7681, 0.6592, 0.5888], ["O", 0.6, 0.1941, 0.8661], ["La", 0.6966, 0.9119, 0.6473], ["O", 0.5847, 0.0943, 0.4856], ["O", 0.1495, 0.9194, 0.8041], ["O", 0.2452, 0.218, 0.5136], ["O", 0.5791, 0.7716, 0.5141], ["O", 0.8051, 0.6968, 0.5343], ["O", 0.1114, 0.8895, 0.9026], ["Ti", 0.3821, 0.7421, 0.6851], ["O", 0.0627, 0.0974, 0.8702], ["O", 0.4744, 0.7747, 0.8021], ["O", 0.6163, 0.6249, 0.9767], ["O", 0.8578, 0.8807, 0.4814], ["O", 0.2787, 0.6719, 0.5006], ["O", 0.6067, 0.3558, 0.6511], ["La", 0.4358, 0.5874, 0.5351], ["O", 0.5313, 0.708, 0.694], ["O", 0.2108, 0.0522, 0.5783], ["O", 0.0259, 0.2746, 0.9512], ["O", 0.4565, 0.2456, 0.5819], ["La", 0.9429, 0.84, 0.5451], ["O", 0.1045, 0.432, 0.6106], ["O", 0.3941, 0.8028, 0.9741], ["O", 0.4947, 0.488, 0.5908], ["Ti", 0.7008, 0.9307, 0.9038], ["O", 0.7499, 0.0003, 0.8479], ["O", 0.8883, 0.3935, 0.7575], ["O", 0.3703, 0.3472, 0.9842], ["La", 0.9116, 0.4081, 0.5955], ["O", 0.6289, 0.6368, 0.7622], ["La", 0.96, 0.7316, 0.6667], ["Ti", 0.9373, 0.1241, 0.5422], ["La", 0.5261, 0.3626, 0.8312], ["La", 0.6483, 0.6282, 0.902], ["O", 0.4055, 0.7878, 0.5741], ["La", 0.2894, 0.7025, 0.9173], ["Ti", 0.1746, 0.5656, 0.6265], ["O", 0.6519, 0.1169, 0.6687], ["O", 0.8552, 0.5797, 0.6282], ["Ti", 0.7737, 0.29, 0.7656], ["O", 0.6596, 0.8001, 0.8586], ["O", 0.445, 0.5183, 0.7472], ["O", 0.8012, 0.1623, 0.523], ["O", 0.5983, 0.9654, 0.5813], ["O", 0.0136, 0.2341, 0.5698], ["O", 0.8484, 0.7918, 0.6079], ["O", 0.4044, 0.1862, 0.6882], ["La", 0.1885, 0.9233, 0.7245], ["O", 0.8862, 0.7095, 0.8135], ["O", 0.0399, 0.7844, 0.7434], ["Ti", 0.2845, 0.2721, 0.6811], ["O", 0.598, 0.9167, 0.712], ["O", 0.0188, 0.0374, 0.5032], ["O", 0.3178, 0.5835, 0.8103], ["O", 0.0471, 0.5946, 0.5111], ["O", 0.5471, 0.9591, 0.8956], ["O", 0.304, 0.0642, 0.7559], ["O", 0.6171, 0.5533, 0.4848], ["O", 0.3105, 0.629, 0.6559], ["Ti", 0.634, 0.0815, 0.8273], ["Ti", 0.7952, 0.8358, 0.8262], ["O", 0.1578, 0.5383, 0.8863], ["O", 0.9108, 0.0183, 0.5812], ["Ti", 0.4791, 0.3611, 0.6175], ["O", 0.7087, 0.8389, 0.9473], ["O", 0.9757, 0.7003, 0.9473], ["O", 0.8382, 0.2035, 0.7153], ["O", 0.7263, 0.8618, 0.7765], ["O", 0.6538, 0.3238, 0.5129], ["Ti", 0.018, 0.213, 0.8353], ["La", 0.0365, 0.2678, 0.7338], ["Ti", 0.9697, 0.8366, 0.9211], ["O", 0.5902, 0.4242, 0.9108], ["La", 0.2214, 0.024, 0.5088], ["O", 0.3002, 0.739, 0.7321], ["O", 0.3307, 0.374, 0.6406], ["O", 0.7407, 0.4991, 0.5665], ["La", 0.8789, 0.5019, 0.8183], ["O", 0.4017, 0.4328, 0.4829], ["O", 0.0995, 0.6863, 0.6017], ["O", 0.7378, 0.0672, 0.935]]}, "structure_after_r2scan": {"lattice_angstrom": [[11.782, 0.0, 0.0], [0.0, 11.782, 0.0], [0.0, 0.0, 32.248]], "sites_fractional": [["Ga", 0.9521, 0.9748, 0.4512], ["In", 0.2878, 0.3051, 0.4613], ["Ga", 0.9736, 0.5168, 0.4651], ["In", 0.2975, 0.7845, 0.4475], ["Ga", 0.4929, 0.0091, 0.4516], ["In", 0.707, 0.2077, 0.4639], ["Ga", 0.5089, 0.4848, 0.4438], ["In", 0.7236, 0.7493, 0.4709], ["As", 0.1071, 0.3862, 0.4203], ["As", 0.3784, 0.1456, 0.4107], ["As", 0.1119, 0.8739, 0.4134], ["As", 0.3981, 0.6295, 0.4044], ["As", 0.625, 0.3539, 0.4063], ["As", 0.8709, 0.1309, 0.4125], ["As", 0.6131, 0.8732, 0.4126], ["As", 0.8687, 0.6384, 0.4161], ["Ga", 0.0024, 0.2546, 0.3686], ["In", 0.248, 0.005, 0.3671], ["Ga", 0.9962, 0.7466, 0.3671], ["In", 0.2437, 0.4992, 0.3678], ["Ga", 0.4978, 0.248, 0.3621], ["In", 0.7464, 0.997, 0.3658], ["Ga", 0.5084, 0.7572, 0.3624], ["In", 0.7542, 0.5023, 0.3668], ["As", 0.1151, 0.125, 0.3197], ["As", 0.385, 0.375, 0.3197], ["As", 0.1151, 0.625, 0.3197], ["As", 0.385, 0.875, 0.3197], ["As", 0.6151, 0.125, 0.3197], ["As", 0.885, 0.375, 0.3197], ["As", 0.6151, 0.625, 0.3197], ["As", 0.885, 0.875, 0.3197], ["Ga", 0.0, 0.0, 0.274], ["In", 0.25, 0.25, 0.274], ["Ga", 0.0, 0.5, 0.274], ["In", 0.25, 0.75, 0.274], ["Ga", 0.5, 0.0, 0.274], ["In", 0.75, 0.25, 0.274], ["Ga", 0.5, 0.5, 0.274], ["In", 0.75, 0.75, 0.274], ["As", 0.1151, 0.375, 0.2283], ["As", 0.385, 0.125, 0.2283], ["As", 0.1151, 0.875, 0.2283], ["As", 0.385, 0.625, 0.2283], ["As", 0.6151, 0.375, 0.2283], ["As", 0.885, 0.125, 0.2283], ["As", 0.6151, 0.875, 0.2283], ["As", 0.885, 0.625, 0.2283], ["Ga", 0.0, 0.25, 0.1827], ["In", 0.25, 0.0, 0.1827], ["Ga", 0.0, 0.75, 0.1827], ["In", 0.25, 0.5, 0.1827], ["Ga", 0.5, 0.25, 0.1827], ["In", 0.75, 0.0, 0.1827], ["Ga", 0.5, 0.75, 0.1827], ["In", 0.75, 0.5, 0.1827], ["As", 0.1151, 0.125, 0.137], ["As", 0.385, 0.375, 0.137], ["As", 0.1151, 0.625, 0.137], ["As", 0.385, 0.875, 0.137], ["As", 0.6151, 0.125, 0.137], ["As", 0.885, 0.375, 0.137], ["As", 0.6151, 0.625, 0.137], ["As", 0.885, 0.875, 0.137], ["Ga", 0.0041, 0.9995, 0.0877], ["In", 0.2464, 0.2468, 0.0892], ["Ga", 0.0023, 0.4977, 0.0924], ["In", 0.2505, 0.7493, 0.0904], ["Ga", 0.5114, 0.991, 0.0921], ["In", 0.7551, 0.2434, 0.0911], ["Ga", 0.503, 0.4958, 0.0947], ["In", 0.7518, 0.7525, 0.0898], ["As", 0.11, 0.3796, 0.044], ["As", 0.3856, 0.1025, 0.0481], ["As", 0.1226, 0.8674, 0.0377], ["As", 0.3947, 0.6183, 0.0508], ["As", 0.6116, 0.3696, 0.0494], ["As", 0.885, 0.1267, 0.0394], ["As", 0.6267, 0.8792, 0.0403], ["As", 0.8924, 0.6216, 0.0455], ["Ga", 0.9559, 0.2975, 0.999], ["In", 0.3069, 0.9468, 0.9967], ["Ga", 0.0432, 0.6984, 0.9987], ["In", 0.273, 0.4913, 0.0027], ["Ga", 0.4804, 0.2485, 0.0092], ["In", 0.7818, 0.9794, 0.9884], ["Ga", 0.5155, 0.7287, 0.0034], ["In", 0.7329, 0.5107, 0.0065], ["O", 0.0705, 0.5464, 0.794], ["La", 0.2058, 0.2597, 0.5816], ["Ti", 0.4701, 0.6229, 0.7898], ["Ti", 0.5458, 0.8354, 0.5582], ["O", 0.4711, 0.7118, 0.8909], ["O", 0.6225, 0.7373, 0.5948], ["O", 0.1192, 0.2202, 0.7969], ["La", 0.8307, 0.0182, 0.7402], ["La", 0.0881, 0.0967, 0.931], ["O", 0.6542, 0.3352, 0.72], ["O", 0.1484, 0.2189, 0.6584], ["O", 0.2791, 0.0471, 0.9447], ["O", 0.9191, 0.9161, 0.7966], ["O", 0.8216, 0.5302, 0.8866], ["La", 0.987, 0.473, 0.9181], ["Ti", 0.2583, 0.1393, 0.8003], ["La", 0.6101, 0.1672, 0.5594], ["O", 0.1994, 0.3675, 0.7244], ["O", 0.8836, 0.1894, 0.7877], ["La", 0.2363, 0.8574, 0.6065], ["O", 0.3786, 0.2241, 0.8073], ["O", 0.2553, 0.5685, 0.5657], ["Ti", 0.1881, 0.906, 0.8515], ["O", 0.0994, 0.5779, 0.6723], ["O", 0.3256, 0.859, 0.8683], ["O", 0.5398, 0.5509, 0.8311], ["O", 0.7912, 0.2675, 0.6211], ["O", 0.8617, 0.8619, 0.8791], ["Ti", 0.6467, 0.7756, 0.7291], ["Ti", 0.0169, 0.7955, 0.7935], ["O", 0.3693, 0.5193, 0.9419], ["Ti", 0.7027, 0.2498, 0.6671], ["O", 0.3711, 0.9293, 0.4753], ["La", 0.5744, 0.5136, 0.7018], ["O", 0.7036, 0.3635, 0.8062], ["Ti", 0.7159, 0.4637, 0.5098], ["La", 0.413, 0.0935, 0.8938], ["O", 0.1439, 0.8256, 0.5362], ["O", 0.4954, 0.9993, 0.8261], ["O", 0.3794, 0.304, 0.8925], ["O", 0.7611, 0.7458, 0.6958], ["O", 0.3462, 0.9022, 0.6703], ["O", 0.9606, 0.3605, 0.8529], ["O", 0.5349, 0.2348, 0.9547], ["La", 0.2073, 0.5679, 0.7356], ["O", 0.6512, 0.1343, 0.7693], ["O", 0.1597, 0.6129, 0.9767], ["Ti", 0.1661, 0.5954, 0.8335], ["O", 0.8662, 0.4372, 0.4966], ["O", 0.8543, 0.9624, 0.6716], ["O", 0.0279, 0.0693, 0.7178], ["Ti", 0.4399, 0.3787, 0.9344], ["Ti", 0.4925, 0.8311, 0.8557], ["La", 1.0, 0.0642, 0.6425], ["La", 0.7081, 0.2615, 0.9217], ["O", 0.0886, 0.8893, 0.6541], ["O", 0.834, 0.3833, 0.9729], ["Ti", 0.1625, 0.6621, 0.5341], ["O", 0.9503, 0.9615, 0.9594], ["O", 0.1196, 0.745, 0.8391], ["La", 0.4892, 0.0809, 0.7215], ["O", 0.238, 0.0635, 0.8522], ["Ti", 0.7596, 0.659, 0.585], ["O", 0.5962, 0.192, 0.863], ["La", 0.6922, 0.9103, 0.6415], ["O", 0.5776, 0.0979, 0.488], ["O", 0.1409, 0.9155, 0.797], ["O", 0.2379, 0.2141, 0.5128], ["O", 0.5767, 0.776, 0.5087], ["O", 0.8018, 0.6911, 0.5308], ["O", 0.0979, 0.8956, 0.9], ["Ti", 0.3795, 0.7554, 0.6827], ["O", 0.9967, 0.1232, 0.8704], ["O", 0.4712, 0.7741, 0.8033], ["O", 0.6171, 0.6272, 0.9765], ["O", 0.8562, 0.8772, 0.4784], ["O", 0.2762, 0.6739, 0.4961], ["O", 0.5854, 0.3619, 0.6468], ["La", 0.435, 0.5961, 0.5311], ["O", 0.5293, 0.7132, 0.6886], ["O", 0.1977, 0.0485, 0.5806], ["O", 0.0274, 0.2809, 0.9486], ["O", 0.4367, 0.255, 0.5813], ["La", 0.9411, 0.833, 0.5425], ["O", 0.0935, 0.4361, 0.6017], ["O", 0.392, 0.7998, 0.9753], ["O", 0.4816, 0.4977, 0.5877], ["Ti", 0.7034, 0.9302, 0.9021], ["O", 0.7362, 0.9991, 0.8434], ["O", 0.8751, 0.3949, 0.7527], ["O", 0.3676, 0.3416, 0.988], ["La", 0.9002, 0.4068, 0.5874], ["O", 0.6159, 0.6361, 0.758], ["La", 0.9541, 0.7254, 0.6629], ["Ti", 0.9299, 0.1194, 0.5406], ["La", 0.5076, 0.3592, 0.8335], ["La", 0.6446, 0.6197, 0.9024], ["O", 0.4007, 0.8022, 0.5665], ["La", 0.2925, 0.6913, 0.9221], ["Ti", 0.1692, 0.5637, 0.6205], ["O", 0.6281, 0.1199, 0.6601], ["O", 0.8501, 0.5766, 0.6226], ["Ti", 0.7589, 0.2921, 0.7602], ["O", 0.6602, 0.7944, 0.8586], ["O", 0.4224, 0.5259, 0.7442], ["O", 0.7961, 0.1675, 0.5221], ["O", 0.5962, 0.975, 0.5765], ["O", 0.0055, 0.2249, 0.5709], ["O", 0.8416, 0.7889, 0.6044], ["O", 0.393, 0.2221, 0.6879], ["La", 0.179, 0.9238, 0.7229], ["O", 0.882, 0.7114, 0.8121], ["O", 0.0433, 0.7652, 0.7401], ["Ti", 0.2664, 0.2994, 0.6806], ["O", 0.6038, 0.9214, 0.708], ["O", 0.0144, 0.0366, 0.5013], ["O", 0.3049, 0.5931, 0.8099], ["O", 0.0443, 0.6002, 0.5067], ["O", 0.5462, 0.9409, 0.9016], ["O", 0.2989, 0.0638, 0.7537], ["O", 0.616, 0.5575, 0.48], ["O", 0.2982, 0.6717, 0.6459], ["Ti", 0.6218, 0.0813, 0.8228], ["Ti", 0.7907, 0.839, 0.8227], ["O", 0.1527, 0.5453, 0.8861], ["O", 0.901, 0.0111, 0.578], ["Ti", 0.4568, 0.3744, 0.6155], ["O", 0.7444, 0.8416, 0.9449], ["O", 0.972, 0.7066, 0.9465], ["O", 0.823, 0.2061, 0.7058], ["O", 0.7124, 0.8566, 0.7746], ["O", 0.6465, 0.329, 0.5108], ["Ti", 0.9864, 0.2211, 0.8301], ["La", 0.0223, 0.2625, 0.73], ["Ti", 0.9552, 0.8454, 0.922], ["O", 0.579, 0.4183, 0.9081], ["La", 0.2171, 0.0179, 0.5111], ["O", 0.2977, 0.746, 0.7296], ["O", 0.3076, 0.4023, 0.6387], ["O", 0.7218, 0.502, 0.5635], ["La", 0.8577, 0.5061, 0.8138], ["O", 0.3991, 0.4335, 0.4803], ["O", 0.0916, 0.684, 0.5963], ["O", 0.7335, 0.0684, 0.9324]]}, "definitions": "The barrier for holes is the channel's valence edge less the insulator's, and that for electrons is the insulator's conduction edge less the channel's. By our own rule, the glass's valence edge passes over one filled level for every 20 anions, which in oxides usually puts it 0.2 to 0.7 eV under the highest, and with nitrogen can put it further. Its conduction edge passes over up to as many empty levels that are spread over fewer than ten atoms.", "run_times": ["r²SCAN and HSE06 on the channel's crystal in our DFT code (8 atoms): 279 s on 16 vCPUs (AMD EPYC).", "melt, quench and vibrations of the glass with PET-MAD, 6 runs (99 atoms): 1,944 to 2,293 s each on 4 vCPUs (AMD EPYC).", "r²SCAN relaxation of the glass in our DFT code, 6 runs (99 atoms): 175 to 718 s each on 16 vCPUs (AMD EPYC, Intel Xeon).", "levels of the glass in our DFT code, once with HSE06 and twice with dielectric-dependent PBE0, 6 runs (99 atoms): 275 to 429 s each on 16 vCPUs (AMD EPYC, Intel Xeon).", "melt and quench of the insulator on the channel with PET-MAD, 10 runs (232 atoms): 532 to 1,101 s each on 16 vCPUs (AMD EPYC, Intel Xeon).", "r²SCAN relaxation of the stack in our DFT code, 10 runs (232 atoms): 402 to 1,232 s each on 16 vCPUs (AMD EPYC, Intel Xeon)."]}